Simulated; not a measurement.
{"material": "amorphous Si₆₆C₂₉O₅ at 2.501 g/cm³", "family": "covalent amorphous films", "design": {"base": "Si", "second": "O", "second_percent": 5, "third": "C", "third_percent": 29, "fourth": null, "fourth_percent": 0, "packing": 101}, "nominal_atomic_percent": {"C": 29.0, "O": 5.0, "Si": 66.0}, "method": "One cell of this glass, which learned potentials quenched from the melt and DFT then relaxed. One cell's values scatter about the glass's. Springs hindered gas molecules from forming while it was hot, and O from bonding to C or H. The density is an input. So fast a quench leaves far more dangling bonds than a real film has, and the composition may really crystallise or unmix. VASP then calculated the cells in r²SCAN+rVV10 at one k-point, without spin. A cell counts as relaxed if no force is over 0.15 eV/Å. A learned potential proposes how the ions follow a strain or a field, and directions in which it slides are pinned. That can leave one cell's modulus a fifth too high. The moduli are Voigt's averages, an upper bound. Neighbours are counted within 0.4 Å of the sum of their covalent radii but not across four-membered rings, and their means are over the atoms other than hydrogen. The mean bond length averages each kind of bond's median, and leaves out bonds to hydrogen. The formation energy is from the elements' crystals and molecules, whose runs had their own cutoff and k-meshes, with no correction. The electrons' responses are plain r²SCAN's. The spectrum is of independent electrons on a finer mesh, with the empty bands raised by HSE06's shift. The index is at 633 nm, from ε∞ in a finite field, with that spectrum's dispersion. A defect's absorption can pull a cell's index below √ε∞.", "check_against_measurements": {"summary": "Against measurements on deposited films, at their measured densities, this method's mean error, and its root-mean-square error in a change, were: Young's modulus 15% high and 31% (9 cases, and 4 with no value); index 31% high and 76% (10 cases, and 7 with no value); dielectric constant κ 4% low and 23% (13 cases, and 1 with no value). Over amorphous materials of all sorts, they were 1% high and 2% for 50 bond lengths, and 1% high and 13% for 53 coordination numbers. The index did no better than predicting no change. No formation energy or thermal conductivity was compared.", "properties": {"Young's modulus": {"bar": "missed, with an error in a change of 31%, against a bar of 22% and 143% for predicting no change", "least_change_taken_as_resolved": "37%"}, "dielectric constant κ": {"bar": "missed, with an error in a change of 23%, against a bar of 15% and 40% for predicting no change", "least_change_taken_as_resolved": "27%"}, "mean bond length": {"bar": "missed, with an error in a change of 2.7% among films, against a bar of 2% and 22% for predicting no change", "least_change_taken_as_resolved": "4%"}, "mean coordination number": {"bar": "missed, with an error in a change of 13% (15% among films), against a bar of 10% and 69% for predicting no change", "least_change_taken_as_resolved": "17%"}}, "failed": {"refractive index": "an error in a change of 76%, against a bar of 3.5% and 18% for predicting no change"}}, "atoms_in_the_cell": {"C": 29, "O": 5, "Si": 66}, "density_g_per_cm3": 2.501, "youngs_modulus_gpa": 151.943, "mean_coordination": 3.82, "mean_bond_length_angstrom": 2.066, "formation_energy_ev_per_atom": 0.061, "pressure_gpa": -3.759, "bulk_modulus_gpa": 87.131, "shear_modulus_gpa": 62.82, "hse06_gap_between_levels_at_gamma_ev": 0.223, "failures": ["It gave no response to a field. Its gap in r²SCAN is under 0.25 eV, which is too narrow for a finite field."], "structure_from_the_learned_potential": {"cubic_cell_side_angstrom": 11.485, "positions_angstrom": {"C": [[9.825, 2.079, 8.382], [8.32, 10.449, 8.925], [4.106, 6.307, 0.297], [1.546, 2.283, 8.477], [7.755, 10.063, 0.819], [0.558, 8.815, 9.6], [6.667, 9.32, 5.934], [3.469, 0.604, 6.833], [11.206, 2.226, 11.149], [8.888, 2.256, 4.203], [3.197, 7.487, 8.978], [9.768, 0.656, 2.145], [8.764, 0.012, 6.495], [5.857, 0.082, 7.863], [2.392, 4.226, 6.188], [6.64, 1.333, 1.999], [3.725, 4.567, 9.165], [2.581, 11.012, 9.839], [11.344, 11.305, 8.79], [6.273, 0.829, 5.031], [10.447, 5.224, 0.37], [0.375, 10.641, 0.595], [8.428, 10.06, 3.92], [5.56, 10.165, 2.982], [5.322, 11.049, 11.258], [5.585, 3.676, 0.155], [4.247, 1.659, 9.718], [5.429, 3.349, 6.57], [7.324, 1.435, 10.387]], "O": [[8.44, 2.978, 1.059], [10.923, 0.119, 4.662], [5.903, 6.488, 9.545], [0.158, 2.51, 3.365], [9.64, 0.128, 10.939]], "Si": [[1.676, 10.896, 1.904], [3.537, 9.398, 9.178], [10.424, 3.358, 7.034], [8.384, 2.732, 9.365], [7.928, 1.438, 5.656], [3.384, 2.064, 3.587], [1.367, 3.067, 0.141], [10.107, 8.541, 6.547], [1.493, 5.916, 6.538], [4.324, 10.472, 7.26], [6.071, 3.948, 4.761], [10.833, 9.023, 1.355], [6.621, 10.544, 4.408], [0.377, 9.687, 7.913], [2.877, 1.003, 8.607], [8.371, 1.814, 2.423], [0.107, 5.086, 8.305], [2.509, 8.64, 2.345], [8.05, 8.364, 4.969], [9.634, 6.622, 1.565], [2.303, 6.868, 0.728], [9.623, 10.469, 5.257], [4.647, 5.549, 3.582], [0.722, 5.018, 1.216], [9.055, 10.301, 2.182], [10.474, 1.44, 3.68], [5.208, 7.725, 1.099], [1.909, 3.874, 9.413], [0.86, 10.493, 10.262], [3.565, 6.965, 7.123], [8.132, 11.108, 10.688], [4.853, 4.922, 1.255], [1.022, 10.788, 4.217], [10.926, 6.11, 10.233], [4.847, 8.7, 5.804], [2.299, 0.928, 5.414], [3.69, 0.435, 11.095], [0.443, 4.217, 3.4], [5.713, 1.886, 3.588], [6.86, 7.825, 9.911], [8.814, 8.648, 8.793], [5.225, 1.346, 6.555], [11.325, 7.002, 5.173], [4.636, 8.64, 3.31], [5.804, 0.662, 9.656], [6.201, 10.966, 1.463], [5.172, 9.284, 10.756], [2.692, 4.233, 4.294], [1.576, 7.347, 9.991], [9.975, 5.566, 3.882], [11.431, 1.653, 9.244], [1.257, 2.725, 6.633], [2.665, 1.484, 1.418], [4.561, 3.338, 10.211], [0.53, 8.604, 3.57], [8.725, 3.925, 5.167], [9.724, 3.533, 11.321], [10.425, 8.305, 10.421], [7.273, 3.269, 7.16], [7.293, 10.566, 7.325], [4.016, 4.544, 7.213], [9.612, 0.188, 8.152], [6.816, 2.388, 0.446], [10.717, 0.618, 0.566], [7.6, 8.008, 0.681], [4.288, 6.26, 9.89]]}}, "structure_relaxed_by_dft": {"cubic_cell_side_angstrom": 11.485, "positions_angstrom": {"C": [[9.816, 2.077, 8.383], [8.311, 10.432, 8.916], [4.094, 6.292, 0.291], [1.55, 2.291, 8.468], [7.749, 10.067, 0.834], [0.553, 8.821, 9.593], [6.665, 9.306, 5.932], [3.463, 0.601, 6.823], [11.202, 2.216, 11.133], [8.883, 2.263, 4.209], [3.196, 7.499, 8.977], [9.78, 0.661, 2.146], [8.756, 0.027, 6.497], [5.851, 0.071, 7.866], [2.383, 4.221, 6.173], [6.646, 1.332, 2.018], [3.731, 4.577, 9.153], [2.583, 11.035, 9.847], [11.364, 11.306, 8.77], [6.252, 0.827, 5.055], [10.468, 5.216, 0.381], [0.375, 10.627, 0.607], [8.419, 10.074, 3.937], [5.532, 10.191, 3.003], [5.323, 11.044, 11.259], [5.59, 3.675, 0.145], [4.266, 1.671, 9.706], [5.417, 3.345, 6.562], [7.328, 1.415, 10.398]], "O": [[8.45, 2.98, 1.062], [10.915, 0.13, 4.681], [5.908, 6.499, 9.525], [0.169, 2.518, 3.412], [9.65, 0.089, 10.922]], "Si": [[1.656, 10.877, 1.928], [3.522, 9.413, 9.185], [10.446, 3.343, 7.025], [8.374, 2.735, 9.379], [7.913, 1.458, 5.663], [3.378, 2.039, 3.573], [1.363, 3.054, 0.13], [10.114, 8.553, 6.541], [1.511, 5.918, 6.538], [4.304, 10.467, 7.255], [6.014, 3.936, 4.738], [10.805, 9.011, 1.358], [6.608, 10.553, 4.43], [0.453, 9.69, 7.885], [2.884, 1.02, 8.603], [8.372, 1.816, 2.439], [0.112, 5.065, 8.324], [2.499, 8.625, 2.385], [8.072, 8.372, 4.977], [9.691, 6.644, 1.595], [2.297, 6.891, 0.739], [9.624, 10.485, 5.268], [4.626, 5.57, 3.592], [0.747, 5.02, 1.224], [9.06, 10.316, 2.2], [10.456, 1.451, 3.676], [5.184, 7.747, 1.077], [1.922, 3.865, 9.418], [0.856, 10.494, 10.264], [3.562, 6.978, 7.118], [8.134, 11.09, 10.69], [4.851, 4.91, 1.245], [1.012, 10.794, 4.249], [10.957, 6.11, 10.245], [4.837, 8.706, 5.809], [2.295, 0.923, 5.406], [3.706, 0.45, 11.089], [0.472, 4.211, 3.388], [5.698, 1.866, 3.598], [6.862, 7.834, 9.885], [8.824, 8.618, 8.76], [5.206, 1.344, 6.57], [11.322, 6.987, 5.199], [4.613, 8.655, 3.311], [5.814, 0.645, 9.655], [6.202, 10.969, 1.474], [5.186, 9.278, 10.734], [2.706, 4.219, 4.276], [1.563, 7.336, 9.98], [10.001, 5.556, 3.881], [11.437, 1.647, 9.229], [1.244, 2.701, 6.609], [2.654, 1.469, 1.409], [4.61, 3.349, 10.157], [0.526, 8.621, 3.629], [8.739, 3.939, 5.19], [9.722, 3.524, 11.324], [10.407, 8.311, 10.42], [7.28, 3.337, 7.129], [7.296, 10.562, 7.305], [4.018, 4.545, 7.201], [9.609, 0.182, 8.154], [6.809, 2.363, 0.461], [10.713, 0.614, 0.554], [7.616, 8.025, 0.659], [4.286, 6.264, 9.877]]}}, "run_times": ["melt and quenches on learned NEPs in LAMMPS, and an anneal on PET-MAD-S 1.6, 6 runs (100 atoms): 5,786 to 7,312 s each on 4 vCPUs (AMD EPYC).", "r²SCAN+rVV10 relaxation in VASP, 6 runs (100 atoms): 434 to 1,703 s each on 16 vCPUs (AMD EPYC, Intel Xeon).", "r²SCAN response to a field in VASP, with no result, 2 runs: 58 to 89 s each on 16 vCPUs (AMD EPYC).", "r²SCAN+rVV10 elastic constants in VASP, 6 runs (100 atoms): 868 to 1,267 s each on 16 vCPUs (AMD EPYC).", "HSE06 levels in VASP, 4 runs (100 atoms): 110 to 662 s each on 16 vCPUs (AMD EPYC).", "r²SCAN optical spectrum in VASP, 4 runs (100 atoms): 421 to 602 s each on 16 vCPUs (AMD EPYC, Intel Xeon).", "r²SCAN response to a field in VASP, 2 runs (100 atoms): 1,291 to 2,496 s each on 16 vCPUs (AMD EPYC).", "r²SCAN+rVV10 force constants in VASP, 2 runs (100 atoms): 551 to 700 s each on 16 vCPUs (AMD EPYC)."]}